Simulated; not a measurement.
{"material": "P4/mmm NbRu(110) on I4/mcm Co₂B(110)", "family": "joints between two conductors", "design": {"substrate": "Co2B", "film": "NbRu", "fit": 1}, "method": "One abrupt interface between two stoichiometric slabs in vacuum, at 0 K, with the film strained to the substrate. Indices are on the axes of each space group's standard setting. Each crystal was relaxed beforehand in r²SCAN+rVV10 in VASP. The learned potential PET-MAD ranked its faces and endings, and with D3 chose the arrangement, and but for magnetic metals and some other magnets set the film's thinning and inner displacements and each slab's far face, which DFT holds as they are. r²SCAN+rVV10 in our DFT code (PAW, 480 eV, dipole correction) relaxed up to 6 Å on each side of the interface, and the same atoms of each slab alone, for up to three pairs of endings. The values are those of the pair with the highest work of separation less the cost of its two cuts, which is the potential's less what the bare slabs gain in DFT.", "check_against_measurements": {"summary": "The works were compared with published values for 30 pairs. The 6 pairs of solid elements, whose values rest on estimated surface energies, were 0.27 J/m² off (root mean square), but the 24 of a metal on a carbide, nitride or boride, mostly measured as liquid drops and then raised by 28% (the median by which the solid metals' calculated surface energies exceed their liquids' measured surface tensions), were 1.3 J/m² too high on average, and their differences hardly beat predicting none (1.15 against 1.26 J/m²). The work functions of 41 faces, nearly all of elements, were 0.31 eV off, and 0.11 eV too low on average. Works between other compounds, and the distance, are unchecked. About a fifth of the library was added after this comparison: most of its magnets, ordered alloys and semimetals, every crystal of over 24 atoms, and those with Pr, Nd or a noble gas.", "properties": {"work of separation": {"bar": "missed, with an error in a change of 1.18 J/m², against a bar of 0.45 and 1.44 for predicting no change", "least_change_taken_as_resolved": "1.45 J/m²"}, "contact potential": {"bar": "missed, with an error in a change of 0.41 eV, against a bar of 0.30 and 0.82 for predicting no change", "least_change_taken_as_resolved": "0.45 eV"}}}, "warnings": ["Nothing tests how far the two crystals would react in time, or whether this interface could be grown. Other faces, endings or oxygen contents can give very different values."], "substrate": {"formula": "Co2B", "space_group": "I4/mcm", "lattice_lengths_A": [4.914, 4.914, 4.244], "face": "(110)", "cells_in_the_ending": 1, "outer_planes_before_relaxing": "Co₂, Co at 1.2 Å, B₂ at 1.7 Å, Co at 2.3 Å", "on_the_relaxed_bare_face": "each element's outermost atom lies at a depth of 0.0 Å for Co and 1.7 Å for B", "bare_work_function_eV": 4.79}, "film": {"formula": "NbRu", "space_group": "P4/mmm", "lattice_lengths_A": [3.039, 3.039, 3.399], "face": "(110)", "cells_in_the_ending": 1, "outer_planes_before_relaxing": "NbRu, NbRu at 2.1 Å", "on_the_relaxed_bare_face": "each element's outermost atom lies at a depth of 0.0 Å for Nb and 0.3 Å for Ru", "note": "The lattice lengths are the unstrained crystal's, and the bare levels the strained film's.", "bare_work_function_eV": 4.53}, "fit": "2 cells of NbRu(110) on 2 of Co₂B(110), with [1-10] along [001], in 29.5 Å² and 72 atoms; the film is strained by +2.2% and −1.2% in the plane and −0.9% along its normal", "values": {"work_of_separation_J_per_m2": 5.23, "shortest_distance_across_A": 2.47, "contact_potential_eV": -0.27}, "standard_errors": {"work_of_separation_J_per_m2": 0.02, "contact_potential_eV": 0.19, "shortest_distance_across_A": 0.08}, "definitions": {"work_of_separation_J_per_m2": "The energy to part the interface into two relaxed slabs, with the film still strained.", "shortest_distance_across_A": "The shortest distance between an atom of the substrate and one of the film.", "contact_potential_eV": "The film's work function less the substrate's, on the bare faces that join.", "standard_errors": "Rough allowances for tied endings, a field in a slab, charge in r²SCAN's bands or a semimetal's gap on the k-mesh. They aren't statistical, and leave out the method's own error."}, "search": ["the learned potential PET-MAD, with D3's dispersion, relaxed 32 placings of 2 pairs of endings, and has a work of separation of 5.37 J/m² for this one", "Co₂B ends, before relaxing and in one cell of its face, in Co₂, Co at 1.2 Å, B₂ at 1.7 Å, Co at 2.3 Å", "NbRu ends, before relaxing and in one cell of its face, in NbRu, NbRu at 2.1 Å", "the potential has no spin, and was given Ni in place of Co", "in the search, ferromagnetic Co₂B kept its bulk's structure throughout"], "other_endings": ["in the same DFT with Co₂B ending in Co, B₂ at 0.6 Å, Co at 1.1 Å, Co₂ at 2.3 Å, which ranks 0.04 J/m² behind: contact potential +0.11 eV and work of separation 5.26 J/m², with a bare work function of 4.41 eV for Co₂B and Ru–B nearest across (its joined cell's furthest atom, of Nb, moved 0.68 Å)", "another pair of endings ties with the first, in this ranking or in the potential's alone, so its values could have come first"], "bonding": "shortest distance across 2.47 Å (Ru–Co, the film's atom first); contacts within 1.17 times their covalent radii and 0.7 Å of both atoms' shortest: Ru–Co 13.6 per nm² at 2.47–2.60 Å, Nb–Co 23.7 per nm² at 2.49–2.85 Å", "structure": {"cell_A": [[2.212, 3.622, 0.0], [-5.931, 3.622, 0.0], [0.0, 0.0, 40.32]], "symbols": "Co B B Co Co Co Co B B Co Co Co Co B B Co Co Co Co B B Co Co Co Co B B Co Co Co Co B B Co Co Co Co B B Co Co Co Co B B Co Co Co Nb Ru Nb Ru Nb Ru Nb Ru Nb Ru Nb Ru Nb Ru Nb Ru Nb Ru Nb Ru Nb Ru Nb Ru", "substrate_atoms": 48, "positions_from_the_learned_potential_A": [[-0.38, 2.72, 7.43], [1.66, 2.72, 8.0], [0.55, 0.91, 8.0], [-3.34, 4.53, 8.57], [-1.38, 3.33, 9.74], [0.62, 2.11, 9.74], [-3.34, 4.53, 10.91], [0.55, 0.91, 11.47], [1.66, 2.72, 11.47], [-0.38, 2.72, 12.04], [-4.34, 5.14, 13.21], [-2.34, 3.92, 13.21], [-0.38, 2.72, 14.38], [1.66, 2.72, 14.95], [0.55, 0.91, 14.95], [-3.34, 4.53, 15.52], [-1.38, 3.33, 16.69], [0.62, 2.11, 16.69], [-3.34, 4.53, 17.86], [0.55, 0.91, 18.42], [1.66, 2.72, 18.42], [-0.38, 2.72, 18.99], [-4.34, 5.14, 20.16], [-2.34, 3.92, 20.16], [-2.24, 6.34, 7.43], [-2.41, 2.72, 8.0], [-1.31, 4.53, 8.0], [-1.48, 0.91, 8.57], [-3.24, 6.95, 9.74], [-1.24, 5.73, 9.74], [0.73, 4.53, 10.91], [-1.31, 4.53, 11.47], [-2.41, 2.72, 11.47], [-4.45, 2.72, 12.04], [-0.27, 5.14, 13.21], [-0.48, 0.3, 13.21], [-2.24, 6.34, 14.38], [-2.41, 2.72, 14.95], [-1.31, 4.53, 14.95], [-1.48, 0.91, 15.52], [-3.24, 6.95, 16.69], [-1.24, 5.73, 16.69], [0.73, 4.53, 17.86], [-1.31, 4.53, 18.42], [-2.41, 2.72, 18.42], [-4.45, 2.72, 18.99], [-0.27, 5.14, 20.16], [-0.48, 0.3, 20.16], [-4.19, 3.42, 32.89], [-4.34, 6.03, 32.71], [-2.94, 5.14, 30.75], [0.36, 0.65, 30.68], [-4.08, 3.36, 28.56], [-4.43, 6.06, 28.55], [-2.95, 5.16, 26.42], [0.23, 0.73, 26.43], [-4.05, 3.38, 24.47], [1.36, 2.53, 24.3], [-2.92, 5.23, 22.2], [-5.38, 4.23, 22.36], [-1.23, 1.61, 32.89], [-1.38, 4.22, 32.71], [0.03, 3.33, 30.75], [-2.6, 2.46, 30.68], [-1.11, 1.54, 28.56], [-1.46, 4.25, 28.55], [0.01, 3.35, 26.41], [-2.44, 2.36, 26.42], [-1.11, 1.52, 24.08], [-1.34, 4.18, 24.3], [-0.11, 3.14, 21.72], [-2.69, 2.58, 22.36]], "relaxed_positions_A": [[-0.38, 2.72, 7.43], [1.66, 2.72, 8.0], [0.55, 0.91, 8.0], [-3.34, 4.53, 8.57], [-1.38, 3.33, 9.74], [0.62, 2.11, 9.74], [-3.34, 4.53, 10.91], [0.55, 0.91, 11.47], [1.66, 2.72, 11.47], [-0.38, 2.72, 12.04], [-4.34, 5.14, 13.21], [-2.34, 3.92, 13.21], [-0.38, 2.72, 14.38], [1.66, 2.72, 14.95], [0.55, 0.91, 14.95], [-3.34, 4.53, 15.51], [-1.38, 3.33, 16.68], [0.63, 2.1, 16.68], [-3.35, 4.52, 17.86], [0.54, 0.89, 18.4], [1.66, 2.72, 18.42], [-0.37, 2.72, 19.04], [-4.37, 5.14, 20.1], [-2.33, 3.89, 20.1], [-2.24, 6.34, 7.43], [-2.41, 2.72, 8.0], [-1.31, 4.53, 8.0], [-1.48, 0.91, 8.57], [-3.24, 6.95, 9.74], [-1.24, 5.73, 9.74], [0.73, 4.53, 10.91], [-1.31, 4.53, 11.47], [-2.41, 2.72, 11.47], [-4.45, 2.72, 12.04], [-0.27, 5.14, 13.21], [-0.48, 0.3, 13.21], [-2.24, 6.34, 14.38], [-2.41, 2.72, 14.95], [-1.31, 4.53, 14.95], [-1.48, 0.91, 15.51], [-3.24, 6.94, 16.69], [-1.24, 5.73, 16.69], [0.73, 4.53, 17.83], [-1.3, 4.53, 18.42], [-2.42, 2.7, 18.4], [-4.46, 2.7, 19.09], [-0.26, 5.13, 20.11], [-0.5, 0.3, 20.11], [-4.21, 3.42, 32.93], [-4.36, 6.02, 32.74], [-2.95, 5.14, 30.79], [0.35, 0.64, 30.72], [-4.09, 3.35, 28.59], [-4.44, 6.05, 28.59], [-2.96, 5.15, 26.47], [0.22, 0.72, 26.45], [-4.05, 3.37, 24.48], [1.37, 2.53, 24.31], [-2.89, 5.27, 22.09], [-5.37, 4.22, 22.33], [-1.24, 1.6, 32.93], [-1.39, 4.21, 32.74], [0.01, 3.32, 30.79], [-2.62, 2.45, 30.72], [-1.13, 1.54, 28.59], [-1.48, 4.24, 28.59], [-0.01, 3.34, 26.4], [-2.44, 2.35, 26.44], [-1.11, 1.53, 24.08], [-1.35, 4.2, 24.3], [-0.1, 3.18, 21.71], [-2.69, 2.58, 22.32]], "largest_force_eV_per_A": 0.065}, "run_times": ["structure search with the learned potential PET-MAD and D3 (72 atoms): 157 s on 16 vCPUs (AMD EPYC).", "r²SCAN+rVV10 relaxation of a slab in our DFT code, 5 runs (24 to 72 atoms): 71 to 550 s each on 16 vCPUs (AMD EPYC).", "r²SCAN+rVV10 single point of a slab in our DFT code, 5 runs (24 to 72 atoms): 21 to 1,319 s each on 16 vCPUs (AMD EPYC)."]}